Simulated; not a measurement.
{"formula": "CmIr2P2", "space_group": "P4/nmm", "property": "band gap", "method": {"name": "HSE06, without phonons or spin–orbit coupling", "program": "dft", "known_error": "In our tests HSE06 closed several narrow gaps, of up to 0.3 eV, and an optical one of 0.75 eV. A zero can also be false where the real crystal has a lower symmetry."}, "notes": ["The run keeps the crystal's symmetry, so it could miss a gap that needs orbitals or charges to order.", "The remaining notes are on the crystal's structure and ground state.", "Nearly all the compounds of Cm from which the hull is built are copies of like elements' compounds, so a missing competing phase is likelier than usual.", "r²SCAN can choose the wrong magnetic order in a metal."], "values": {"band_gap_eV": 0.0}, "structure": {"origin_choice": 2, "cell": {"a": 4.14, "c": 9.537}, "sites": [["Cm", "2c", 0.25, 0.25, 0.2581], ["Ir", "2a", 0.75, 0.25, 0], ["Ir", "2c", 0.25, 0.25, 0.6134], ["P", "2b", 0.75, 0.25, 0.5], ["P", "2c", 0.25, 0.25, 0.8595]], "relaxed_in": "r²SCAN", "starting_structure": "a calculated one, made by putting other elements into a structure from the Materials Project or the Crystallography Open Database, with its cell estimated from like compounds, by learned potentials and a fit to DFT's volumes"}, "ground_state": {"method": "r²SCAN", "program": "dft", "energy_above_hull_meV_per_atom": 0, "band_gap_eV": 0.0, "band_gap_with_spin_orbit_eV": 0.0, "magnetic_order": "antiferromagnetic"}, "run_times": {"this_property": ["HSE06 single point with band energies (20 atoms, 50 k-points, bands at 6 k-points, spin-polarised): 11 min on 16 vCPUs (Intel Xeon).", "HSE06 single point with band energies (20 atoms, 50 k-points, bands at 6 k-points, spin-polarised): 5.0 min on 32 vCPUs (Intel Xeon).", "PBEsol+U single point, 3 runs (20 atoms, 16 k-points, spin-polarised): 16 to 21 s each on 4 vCPUs (Intel Xeon), summing to 53 s.", "PBEsol+U search for the lowest filling of the orbitals (20 atoms, 16 k-points, spin-polarised, light settings): 13 s on 4 vCPUs (Intel Xeon).", "Together these used 5.6 vCPU-hours."]}}